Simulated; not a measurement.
{"formula": "Se", "space_group": "C222_1", "property": "infrared spectrum", "method": {"name": "r²SCAN+rVV10, from the harmonic vibrations at Γ and the Born charges, with the response to a field in r²SCAN", "program": "dft", "known_error": "In our tests of r²SCAN on 200 measured infrared and Raman lines of 41 crystals, half of the frequencies were within 1.6% and nine in ten within 7%, soft ones worst, but no intensity was compared with a measurement."}, "notes": ["By symmetry, the optical modes are 3A, seen in Raman spectra alone; and 2B1 + 2B2 + 2B3, seen in both Raman and infrared spectra.", "Only a few kinds of bond are examined in naming a mode's motion, so it may also stretch others.", "The remaining notes are on the crystal's structure and ground state.", "The crystal's relaxation began in space group C2 with 4 atoms in the primitive cell, and ended within 0.03 Å of the higher symmetry of space group C222_1.", "The gap in r²SCAN+rVV10 is typically 20 to 30% too narrow, by our tests."], "caution": "The crystal's structure or ground state is in some doubt; see the notes after the results.", "structure": {"cell": {"a": 5.477, "b": 8.5, "c": 5.02}, "sites": [["Se", "8c", 0.1932, 0.1049, 0.1689]], "relaxed_in": "r²SCAN+rVV10", "starting_structure": "a calculated one from the Alexandria database"}, "values": {"infrared_active_lines": 6, "strongest_line_cm-1": 296, "its_intensity_km_per_mol": 6.19, "total_intensity_km_per_mol": 9.29, "highest_polar_longitudinal_frequency_cm-1": 298, "lines": [{"frequency_cm-1": 56, "symmetry": "B1 (∥ c)", "relative_intensity": 11, "raman_active": true}, {"frequency_cm-1": 84, "symmetry": "A", "relative_intensity": null, "raman_active": true}, {"frequency_cm-1": 105, "symmetry": "B3 (∥ a)", "relative_intensity": 6, "raman_active": true}, {"frequency_cm-1": 127, "symmetry": "B2 (∥ b)", "relative_intensity": 31, "raman_active": true}, {"frequency_cm-1": 139, "symmetry": "B1 (∥ c)", "relative_intensity": 0, "raman_active": true}, {"frequency_cm-1": 185, "symmetry": "A", "relative_intensity": null, "raman_active": true, "motion": "stretches Se–Se"}, {"frequency_cm-1": 213, "symmetry": "B3 (∥ a)", "relative_intensity": 1, "raman_active": true, "motion": "stretches Se–Se"}, {"frequency_cm-1": 277, "symmetry": "A", "relative_intensity": null, "raman_active": true, "motion": "stretches Se–Se"}, {"frequency_cm-1": 296, "symmetry": "B2 (∥ b)", "relative_intensity": 100, "raman_active": true, "motion": "stretches Se–Se"}]}, "ground_state": {"method": "r²SCAN+rVV10", "program": "dft", "energy_above_hull_meV_per_atom": 39, "magnetic_order": "none"}, "notes_on_the_results": {"notes": ["The lines are at their harmonic, transverse frequencies. Stability away from Γ wasn't calculated. Intensities are areas, averaged over directions and for a mole of the formula as it's written. A relative one has the largest as 100, and is null where symmetry forbids the line. Brackets give the direction of the field that is absorbed.", "The remaining notes are on the crystal's structure and ground state.", "Another structure of this formula, a measured one (COD 9008579) in space group P3_221, lies 39 meV per atom below the crystal."]}, "run_times": {"this_property": ["r²SCAN+rVV10 finite-difference Γ-point phonons with their ground state (4 atoms, 128 k-points): 21 s on 16 vCPUs (Intel Xeon).", "r²SCAN DFPT permittivity and Born charges with their ground state (4 atoms, 128 k-points, 336-point k-mesh for the density and further k-points of its own for the field's response): 78 s on 4 vCPUs (Intel Xeon).", "Together these used 11 vCPU-minutes."]}}